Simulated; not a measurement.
{"formula": "CaCr2Se4", "space_group": "P2/m", "property": "phonon spectrum", "method": {"name": "harmonic phonons by finite displacements in r²SCAN", "program": "The DFT code for the forces and phonopy 4.13 for the interpolation, with our own scripts for the force constants and sums", "known_error": "In our tests of r²SCAN on magnetic insulators, mostly with a U, the highest optical frequency at Γ, without any longitudinal shift, was typically 1% from the measured one and at worst 35% (17 crystals), and the entropy, which lacks the spins' part, up to 22% too low (4)."}, "notes": ["The force constants are from frozen waves at 8 distinct wavevectors, on a superlattice that is at least 7 Å across.", "The LO–TO splitting is from Born charges and ε∞ found by perturbation theory with PBEsol+U, on the crystal as relaxed in PBEsol+U, with a U of 2.8 eV on Cr, so the longitudinal modes and the highest frequency are less sure than the rest.", "The optical frequencies at Γ are without the shift of the longitudinal modes.", "On a superlattice under 10 Å across the displacements may be off by 5% or more, since it has few of the long waves on which they rest.", "The sums over the modes are given whether or not the crystal survives to each temperature, and leave out anharmonicity, thermal expansion and the spins' part.", "An instability between the calculated wavevectors could be missed, as could a weak one to a uniform strain.", "The Debye temperature is that of a Debye spectrum with the same mean frequency, and can lie far from the usual one, which rests on the sound waves.", "The dispersion's lines are in the reciprocal axes of the conventional cell, and run from Γ up to the wave that doubles the primitive cell. A point with * is interpolated, which is least sure for the lowest branches, and can make a real mode imaginary. At ζ = 0 the longitudinal modes have their shift for that direction. On a superlattice under 10 Å across, a low mode with * can be off by half or more, as one was in our test of HfVGe.", "Wavevectors q are in the reciprocal axes of the conventional cell.", "The remaining notes are on the crystal's structure and ground state.", "r²SCAN can choose the wrong magnetic order, or give one to a crystal that really has none."], "caution": "The crystal's structure or ground state is in some doubt; see the notes after the results.", "values": {"has_imaginary_modes": false, "highest_frequency_cm-1": 285, "optical_frequencies_at_gamma_cm-1": [89, 95, 122, 133, 134, 161, 161, 167, 170, 179, 200, 205, 225, 234, 236, 245, 278, 280], "highest_longitudinal_frequency_at_gamma_cm-1": 284, "frequencies_at_zone_boundary_cm-1": {"q = (0, 0, 1/2)": [43, 44, 66, 105, 114, 119, 124, 134, 135, 155, 158, 168, 187, 199, 224, 235, 236, 244, 268, 273, 285], "q = (1/2, 0, 0)": [46, 67, 96, 96, 101, 108, 126, 133, 137, 141, 159, 168, 188, 208, 224, 227, 229, 242, 252, 281, 281], "q = (1/2, 0, 1/2)": [47, 55, 64, 70, 102, 102, 136, 150, 158, 163, 163, 181, 187, 188, 211, 227, 231, 243, 254, 265, 268], "q = (0, 1/2, 0)": [74, 89, 113, 121, 133, 134, 135, 147, 159, 161, 163, 183, 192, 198, 218, 225, 228, 249, 250, 255, 256], "q = (1/2, 1/2, 1/2)": [78, 96, 96, 103, 129, 131, 132, 146, 158, 165, 167, 176, 186, 203, 214, 227, 229, 232, 238, 280, 282], "q = (0, 1/2, 1/2)": [83, 107, 116, 121, 122, 134, 137, 138, 148, 154, 160, 163, 206, 213, 218, 221, 228, 248, 256, 257, 258], "q = (1/2, 1/2, 0)": [99, 101, 108, 119, 131, 133, 134, 137, 144, 155, 159, 165, 191, 225, 226, 228, 229, 231, 234, 271, 278]}, "dispersion_cm-1": {"(ζ, 0, 0)": {"ζ = 0": [0, 0, 0, 91, 95, 123, 133, 134, 161, 161, 167, 170, 184, 203, 205, 225, 235, 236, 266, 279, 280], "ζ = 1/8*": [18, 22, 32, 91, 95, 121, 133, 137, 149, 162, 168, 172, 181, 205, 207, 225, 235, 235, 267, 277, 281], "ζ = 1/4*": [34, 42, 63, 92, 94, 119, 129, 141, 142, 153, 164, 174, 181, 207, 215, 225, 234, 236, 267, 274, 282], "ζ = 3/8*": [43, 60, 88, 94, 95, 116, 121, 139, 140, 146, 159, 169, 186, 207, 221, 226, 231, 238, 259, 278, 283], "ζ = 1/2": [46, 67, 96, 96, 101, 108, 126, 133, 137, 141, 159, 168, 188, 208, 224, 227, 229, 242, 252, 281, 281]}, "(0, ζ, 0)": {"ζ = 0": [0, 0, 0, 89, 98, 122, 133, 134, 161, 163, 167, 170, 179, 200, 205, 225, 234, 245, 263, 278, 280], "ζ = 1/8*": [26, 37, 58, 96, 112, 119, 134, 135, 156, 157, 167, 178, 180, 201, 203, 229, 233, 244, 263, 273, 275], "ζ = 1/4*": [49, 71, 105, 108, 115, 135, 136, 142, 145, 152, 161, 179, 190, 203, 203, 228, 238, 241, 262, 264, 264], "ζ = 3/8*": [67, 94, 102, 124, 129, 135, 138, 143, 146, 157, 172, 175, 191, 202, 213, 224, 234, 247, 252, 254, 262], "ζ = 1/2": [74, 89, 113, 121, 133, 134, 135, 147, 159, 161, 163, 183, 192, 198, 218, 225, 228, 249, 250, 255, 256]}, "(0, 0, ζ)": {"ζ = 0": [0, 0, 0, 91, 95, 125, 133, 134, 161, 161, 167, 170, 181, 205, 225, 225, 236, 242, 256, 279, 281], "ζ = 1/8*": [16, 17, 26, 93, 96, 124, 133, 134, 149, 163, 170, 172, 185, 198, 225, 229, 236, 242, 258, 279, 282], "ζ = 1/4*": [29, 31, 47, 98, 100, 124, 133, 134, 137, 157, 169, 180, 183, 192, 224, 233, 236, 243, 262, 276, 283], "ζ = 3/8*": [39, 41, 61, 102, 109, 124, 125, 134, 135, 153, 167, 170, 185, 197, 224, 235, 236, 244, 266, 274, 285], "ζ = 1/2": [43, 44, 66, 105, 114, 119, 124, 134, 135, 155, 158, 168, 187, 199, 224, 235, 236, 244, 268, 273, 285]}}, "density_of_states": {"bin_width_cm-1": 20, "percent_of_modes": [0, 1, 3, 4, 7, 8, 13, 12, 10, 7, 6, 13, 7, 9, 0]}, "mean_frequency_cm-1": 171, "mean_frequency_by_element_cm-1": {"Ca": 167, "Cr": 218, "Se": 149}, "debye_temperature_of_the_mean_frequency_K": 328, "widest_gap_cm-1": 0, "zero_point_energy_meV_per_atom": 31.8, "vibrational_free_energy_meV_per_atom": {"50 K": 31, "100 K": 28, "200 K": 10, "298 K": -19, "600 K": -150, "1000 K": -383}, "vibrational_entropy_J_per_K_mol_atoms": {"50 K": 2.8, "100 K": 10.3, "200 K": 23.5, "298 K": 32.6, "600 K": 49.4, "1000 K": 62.0}, "isochoric_heat_capacity_J_per_K_mol_atoms": {"50 K": 6.4, "100 K": 15.4, "200 K": 21.8, "298 K": 23.4, "600 K": 24.6, "1000 K": 24.8}, "isochoric_specific_heat_at_298_K_J_per_g_K": 0.356, "mean_on_site_force_constant_N_per_m": {"Ca": 72, "Cr": 158, "Se": 115}, "rms_displacement_along_one_axis_at_298_K_Å": {"Ca": 0.102, "Cr": 0.081, "Se": 0.087}, "rms_displacement_along_one_axis_at_0_K_Å": {"Ca": 0.054, "Cr": 0.042, "Se": 0.041}, "rms_displacement_by_axis_at_298_K_Å": {"Ca": {"a": 0.117, "b": 0.092, "c": 0.096}, "Cr": {"a": 0.076, "b": 0.076, "c": 0.089}, "Se": {"a": 0.085, "b": 0.084, "c": 0.091}}}, "structure": {"cell": {"a": 6.394, "b": 3.782, "c": 6.95, "beta": 107.52}, "sites": [["Ca", "1a", 0, 0, 0], ["Cr", "1f", 0, 0.5, 0.5], ["Cr", "1g", 0.5, 0, 0.5], ["Se", "2m", 0.2363, 0, 0.7071], ["Se", "2n", 0.2689, 0.5, 0.2911]], "relaxed_in": "r²SCAN", "starting_structure": "a calculated one, made by putting other elements into a structure from the Materials Project or the Crystallography Open Database and relaxing it with the learned potential PET-OMat"}, "ground_state": {"method": "r²SCAN", "program": "dft", "energy_above_hull_meV_per_atom": 32, "magnetic_order": "ferromagnetic", "kind_of_order_is_decided_in_this_method": false}, "notes_on_the_results": {"notes": ["The zone's boundary is listed only where a wave doubles the cell. The softest mode there has 74% of its kinetic energy on Se and 26% on Cr, and moves the atoms mostly along b.", "The spectrum has no gap wider than 6 cm⁻¹.", "The forces are those of its calculated ferromagnetic order at 0 K.", "The remaining notes are on the crystal's structure and ground state.", "The magnetic order is undecided, since the lowest states are too close to rank with confidence.", "The gap depends on the order: in r²SCAN and on the same k-points, another state, with opposed spins and no net moment, has a gap that is 0.22 eV wider.", "Without a U, the gap in r²SCAN of a compound with moments on an open d shell can be several times too narrow."]}, "run_times": {"this_property": ["r²SCAN single point, 72 runs (spin-polarised): from 21 s (7 atoms, 384 k-points) to 1.8 min (14 atoms, 192 k-points) on 16 vCPUs (AMD EPYC), summing to 86 min.", "PBEsol+U single point, 14 runs (7 atoms, spin-polarised): from 5 s (32 k-points, light settings) to 27 s (256 k-points) on 4 vCPUs (AMD EPYC), summing to 2.5 min.", "PBEsol+U search for the lowest filling of the orbitals, 2 runs (7 atoms, 16 k-points, spin-polarised, light settings): 6 to 10 s each on 4 vCPUs (AMD EPYC).", "PBEsol+U relaxation (7 atoms, 120 k-points, spin-polarised, 5 steps): 10 s on 16 vCPUs (AMD EPYC).", "PBEsol+U single point with band energies (7 atoms, 240 k-points, bands at 236 k-points, spin-polarised): 21 s on 16 vCPUs (AMD EPYC).", "PBEsol+U single point with band energies, 2 runs (7 atoms, 240 k-points, spin-polarised): 22 s (bands at 15 k-points) and 27 s (bands at 44 k-points) on 4 vCPUs (AMD EPYC).", "PBEsol+U DFPT permittivity and Born charges with their ground state (7 atoms, 240 k-points, 484-point k-mesh for the density and further k-points of its own for the field's response, spin-polarised): 2.3 min on 16 vCPUs (AMD EPYC).", "phonopy, phonon spectrum and thermal properties from given force constants (7 atoms): 2 s on 4 vCPUs (AMD EPYC).", "phonopy, phonon density of states from given force constants (7 atoms): 2 s on 4 vCPUs (AMD EPYC).", "phonopy, phonon dispersion from given force constants (7 atoms): 2 s on 4 vCPUs (AMD EPYC).", "Together these used 24 vCPU-hours."]}}